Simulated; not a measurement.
{"formula": "AgHg3SbO6", "space_group": "R-3c", "property": "lattice thermal conductivity", "of": {"temperature_K": 600}, "method": {"name": "the phonons' Boltzmann equation with three-phonon, four-phonon and isotope scattering, and wave-like tunnelling between branches, on forces from r²SCAN", "program": "The DFT code, phono3py 4.13 and FourPhonon 1.3, with our own scripts for the force constants", "known_error": "In our tests near 300 K, some in PBEsol, crystals that were too anharmonic for this method or had imaginary modes came out at 0.3 to 4 times the measured value."}, "notes": ["Wavevectors q are in the reciprocal axes of the conventional cell.", "The values leave out spin–orbit coupling.", "The remaining notes are on the crystal's structure and ground state.", "r²SCAN puts Cu's and Ag's filled d levels too high, so such a compound's gap is typically 0.8 to 1.5 eV too narrow, and can close."], "caution": "Some of these results are doubtful; see the notes after them.", "values": {"conductivity_W_per_m_K": null}, "structure": {"cell": {"a": 9.655, "c": 12.609}, "sites": [["Ag", "6a", 0, 0, 0.25], ["Hg", "18e", 0.3427, 0, 0.25], ["Sb", "6b", 0, 0, 0], ["O", "36f", 0.0914, 0.193, 0.4062]], "relaxed_in": "r²SCAN", "starting_structure": "a measured one from the Crystallography Open Database"}, "ground_state": {"method": "r²SCAN", "program": "dft", "energy_above_hull_meV_per_atom": 16, "magnetic_order": "none"}, "notes_on_the_results": {"notes": ["The conductivity isn't settled, since at 600 K the calculated widths of its phonons are on average 33.7% of their frequencies, counting none as over 100%, and we trust this perturbation theory only up to 8%. Without four-phonon scattering, whose calculated rates are unsure once they are so high, the mean width would be 16.0%. The fitted force constants give no imaginary phonon.", "The solution itself came to 0.49 W/(m K), as a mean over directions. That and the figures below may be far off, and count as no values. In our tests, crystals that were too anharmonic mostly came out at 0.4 to 0.9 times their measured conductivities, but CuI at 4 times. The force constants were fitted to the forces in 64 randomly displaced supercells, with Born charges found by perturbation theory with r²SCAN.", "By direction, the solution came to 0.53 W/(m K) in the plane of a and b, and 0.39 along c.", "The heat capacity is 2.54 MJ/(m³ K). In displacements as large as classical thermal motion's, the cubic forces are 24% of the harmonic ones. The strongest bonds set that figure, which says little of a loosely held atom. Over all the modes, most of which carry little heat, the phonons' widths are on average 33.7% of their frequencies, and would be 16.0% without four-phonon scattering. Four-phonon collisions make 47% of the scattering of those that carry the heat.", "Half of the heat is carried by phonons below 95 cm⁻¹, and nine tenths below 608, in a spectrum that reaches 674 and whose widest gap runs from 315 to 436. Half is carried by free paths of over 0.23 nm, in modes that hold 9.1% of the heat capacity. Half is carried by phonons that are faster than 0.95 km/s, and half by those that live longer than 0.25 ps. These medians follow whichever modes still carry the heat, so more scattering can raise them.", "By frequency, in steps of 100 cm⁻¹ from zero, the shares of the heat are 51, 15, 3, 1, 13, 6 and 12%. By branch, counted from the lowest at each wavevector, the first 6 carry 6, 6, 6, 0, 2 and 2%, and the other 60 together 77%.", "These are the 8 modes with the largest shares of the heat on this mesh of 375 wavevectors, each with its number of equivalent wavevectors, its frequency, speed and lifetime, and their joint share: branch 3 at q = (0, 0, 1/5), ×2, 18 cm⁻¹, 3.2 km/s, 3.1 ps, 3.4%; branch 1 at q = (1/5, 0, 0), ×6, 12 cm⁻¹, 1.4 km/s, 2.2 ps, 2.2%; branch 3 at q = (1/5, 0, 0), ×6, 23 cm⁻¹, 2.5 km/s, 0.58 ps, 1.8%; branch 2 at q = (1/5, 0, 1/5), ×6, 18 cm⁻¹, 1.8 km/s, 1.2 ps, 1.4%; branch 1 at q = (0, 1/5, 1/5), ×6, 15 cm⁻¹, 1.5 km/s, 1.6 ps, 1.4%; branch 2 at q = (1/5, 0, 0), ×6, 13 cm⁻¹, 1.5 km/s, 1.2 ps, 1.3%; branch 3 at q = (1/5, 0, 1/5), ×6, 26 cm⁻¹, 1.8 km/s, 0.73 ps, 1.0%; branch 1 at q = (0, 0, 1/5), ×2, 8 cm⁻¹, 1.3 km/s, 4.3 ps, 0.8%. The modes nearest Γ also stand for the longer waves that the mesh misses, so their shares, and those of the lowest frequencies, depend on the mesh. The four-phonon rates are sampled at random, so the lifetime and share of a mode that is scattered mostly that way can be far off.", "It would be 23% higher without four-phonon scattering, the same with one isotope of each element, and the same by relaxation times. Tunnelling between modes gives 83% of it, or 0.40 W/(m K), which is left out of the shares of the heat above. In grains of 100 nm, whose walls scatter every phonon, it is 0.48 W/(m K), or 98% as much. That includes 0.40 W/(m K) of tunnelling, which was calculated again with the walls' scattering added to the modes' widths. Of the heat in those grains, tunnelling aside, half is carried below 97 cm⁻¹ and nine tenths below 608, and the lowest three branches carry 18%. With tunnelling, the conductivity within such a grain is 0.53 W/(m K) along a, 0.53 along b and 0.39 along c. Tunnelling isn't calculated again for the mean values without four-phonon scattering and with one isotope of each element, but is held at 0.40 W/(m K).", "By the fitted force constants, the lowest optical mode at Γ is 28 cm⁻¹, moving the atoms mostly perpendicular to c, with 84% of its kinetic energy on Ag; and the lowest mode of the waves that double the cell, at q = (1/2, 0, 1/2), is 21 cm⁻¹, moving the atoms mostly perpendicular to c, with 73% of its kinetic energy on Ag and 23% on Hg. Under 40 cm⁻¹ the fit can be off by tens of cm⁻¹, and can hide a weak instability. A mode can be low because its atoms are heavy, so these shares needn't show which atom is held most loosely.", "At 600 K its phonons are strongly damped. Heat then also shifts their frequencies, which is left out, and can change the value by a third or more.", "A separate calculation of its harmonic spectrum, by frozen waves, found no imaginary mode at its own wavevectors."]}, "run_times": {"this_property": ["Drawing of randomly displaced supercells: 3 s on 4 vCPUs (AMD EPYC).", "r²SCAN single point, 68 runs: from 13 s (66 atoms, 6 k-points) to 80 s (110 atoms, 12 k-points) on 16 vCPUs, summing to 31 min.", "r²SCAN DFPT permittivity and Born charges with their ground state (22 atoms, 80 k-points, further k-points of its own for the field's response): 69 s on 16 vCPUs (AMD EPYC).", "phono3py and FourPhonon, phonon Boltzmann transport with three-phonon scattering and randomly sampled four-phonon processes, after a fit of force constants to given forces (22 atoms, 375 three-phonon q-points): 5.0 min on 16 vCPUs (AMD EPYC).", "Together these used 10 vCPU-hours."]}}